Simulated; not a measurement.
{"material": "amorphous Zn₇₄Ge₂₆ oxide", "nominal_atomic_percent": {"Ge": 11.5, "O": 55.75, "Zn": 32.74}, "how_its_cells_were_made": "The learned potential PET-MAD-S 1.6 cooled 6 melts of about 100 atoms (starting temperature 3100 to 3700 K) at 69 to 81 K/ps, with its pressure corrected to DFT's, to 45% of their starting temperature, and then to 300 K in a few ps. VASP, in r²SCAN+rVV10 without spin, then relaxed each glass's atoms and volume at 0 K. Springs kept the hot anions from pairing. So fast a quench leaves more disorder than a real glass has, and the composition may really crystallise or unmix.", "cell": "Number 1 of 5. One cell's values scatter about the glass's.", "atoms_in_the_cell": {"Ge": 11, "O": 54, "Zn": 32}, "structure": {"method": "A learned potential's quench, last relaxed in r²SCAN+rVV10 by our DFT code.", "cubic_cell_side_angstrom": 10.792, "positions_angstrom": {"Ge": [[1.34, 0.85, 3.85], [6.82, 6.44, 4.53], [1.83, 3.97, 4.07], [0.34, 0.27, 0.65], [3.78, 3.93, 7.6], [0.14, 10.64, 8.3], [8.66, 7.22, 0.03], [4.95, 0.54, 0.35], [0.0, 5.8, 1.96], [7.28, 4.6, 9.68], [7.93, 10.26, 7.51]], "O": [[0.62, 3.98, 5.37], [0.59, 10.06, 9.89], [2.96, 8.21, 6.27], [4.06, 4.39, 1.8], [6.71, 0.18, 8.5], [4.35, 0.09, 6.47], [5.17, 9.69, 0.99], [4.98, 8.23, 8.54], [1.15, 1.22, 8.04], [0.5, 4.31, 8.29], [3.41, 7.62, 3.48], [8.05, 7.67, 4.78], [9.62, 7.3, 1.51], [0.3, 1.11, 5.24], [5.36, 2.31, 4.21], [4.61, 7.03, 0.92], [2.42, 2.3, 3.79], [5.64, 6.64, 5.83], [0.28, 1.03, 2.45], [7.45, 8.46, 10.76], [9.87, 7.17, 9.57], [2.99, 2.88, 6.44], [0.01, 6.78, 6.39], [8.71, 2.46, 3.7], [2.4, 10.3, 3.95], [9.87, 5.58, 3.45], [8.36, 10.1, 2.76], [0.19, 8.51, 4.1], [1.42, 6.84, 1.72], [0.05, 9.34, 7.2], [1.06, 4.23, 2.51], [1.9, 7.12, 9.47], [7.5, 4.81, 4.88], [3.16, 5.56, 7.26], [4.02, 1.77, 1.12], [5.42, 3.4, 7.21], [3.23, 3.37, 9.19], [5.57, 9.32, 3.99], [9.25, 0.44, 8.32], [4.05, 0.33, 9.64], [8.28, 3.19, 9.4], [7.27, 5.53, 8.17], [10.63, 4.85, 0.44], [6.68, 0.97, 0.49], [7.81, 5.68, 0.2], [8.03, 10.74, 5.82], [6.24, 6.44, 2.92], [9.42, 0.73, 0.49], [0.76, 9.49, 1.44], [3.06, 5.11, 4.3], [1.32, 1.66, 0.1], [7.97, 8.51, 7.61], [5.81, 4.23, 10.49], [8.83, 3.12, 6.42]], "Zn": [[6.39, 7.29, 7.54], [4.02, 9.62, 5.08], [9.86, 7.04, 4.71], [4.66, 1.84, 5.93], [7.11, 4.15, 6.73], [9.76, 7.71, 7.72], [3.18, 7.47, 8.1], [5.76, 5.49, 1.28], [7.22, 9.96, 1.21], [2.56, 1.53, 9.35], [4.21, 2.72, 2.8], [1.17, 8.19, 0.01], [4.06, 3.54, 0.09], [9.5, 4.1, 4.67], [1.15, 8.54, 5.82], [1.2, 5.36, 6.81], [9.67, 3.47, 8.09], [7.96, 1.27, 9.85], [3.72, 6.69, 5.24], [9.0, 1.16, 2.36], [1.16, 2.36, 6.51], [3.21, 6.08, 2.22], [7.36, 9.54, 4.42], [0.61, 5.7, 9.61], [1.85, 8.58, 3.0], [4.91, 10.22, 8.12], [5.34, 8.17, 10.42], [6.96, 3.08, 4.02], [9.16, 1.44, 5.42], [0.77, 3.23, 0.89], [5.05, 8.2, 2.53], [9.88, 8.96, 2.58]]}}, "density": {"method": "The volume that VASP's r²SCAN+rVV10 gave after the learned potential's quench.", "known_error": "It was 4% from the measured density (root mean square) in 45 oxide glasses and dense films.", "g_per_cm3": 4.96}, "thermal_conductivity": {"method": "Calculated by the harmonic theory of Allen and Feldman, in r²SCAN+rVV10 without spin, by our plane-wave PAW DFT code. That relaxed the cell's atoms again at its volume, to 0.003 eV/Å, and found its force constants by perturbation theory, at 500 eV and Γ. They were interpolated to 4×4×4 wavevectors, with the long-ranged forces of the Born charges. A mode's diffusivity sums its couplings to the others by the heat flux, and we gave that sum's delta function a Gaussian's standard deviation of 0.96 meV, which is four spacings of the lower half of the modes. The modes have Bose–Einstein statistics, and the structure is frozen at every temperature. Anharmonicity, the long free paths of sound waves, any electrons' heat and a film's interfaces are left out.", "known_error": "It usually reads low, and it failed its check on films. For about 55 bulk oxide glasses at room temperature, it gave a median 0.8 of the measured value, and 0.65 to 1.1 for eight in ten. About a quarter of those were measured as diffusivities, which we multiplied by our own heat capacities. For 19 oxide and nitride films the median was 0.8 too, but that range was 0.5 to 1.6, and it predicted the changes between one laboratory's films no better than assuming none. In–Zn and In–Ga–Zn oxides read 0.45 to 0.75, and no oxide of Hf or Zr could be checked. Other temperatures are nearly unchecked, and the cold values can be much lower still, as Si₃N₄'s was at 100 K.", "at_300_k_w_per_m_k": 0.703, "along_x_y_and_z_at_300_k_w_per_m_k": [0.645, 0.696, 0.769], "by_temperature_w_per_m_k": {"100 K": 0.453, "150 K": 0.564, "200 K": 0.63, "250 K": 0.674, "300 K": 0.703, "400 K": 0.739, "500 K": 0.758, "600 K": 0.77}}, "dielectric_response": {"method": "Perturbation theory in r²SCAN+rVV10 by our DFT code, on a shifted 2×2×2 mesh, with the ions' part from the harmonic modes at Γ. One soft mode can dominate that part in a cell.", "known_error": "These weren't themselves checked against measurements. In 356 oxide cells both constants were a median 2% above those of a method in VASP, whose static constant erred by about 25% against measured oxides. That one was 1.6 to 1.8 times too high for five of nine films with much La or Zr, and only 0.4 to 0.6 of the four highest measured constants, those of Nb₂O₅, SrTa₂O₆, LaLuO₃ and a bismuth borate.", "electronic_dielectric_constant": 3.63, "static_dielectric_constant": 11.7, "mean_born_charges_e": {"Ge": 3.29, "O": -1.91, "Zn": 2.09}}, "notes_on_the_results": {"remarks": ["One melt gave no relaxation. The relaxation stalled."]}, "run_times": ["r²SCAN+rVV10 relaxation, perturbation theory with a field and Allen–Feldman sums in our DFT code (97 atoms): 652 s on 16 vCPUs (AMD EPYC)."]}